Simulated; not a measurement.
{"formula": "Cs3Co2Cl8", "space_group": "R-3m", "property": "Bader charges", "method": {"name": "r²SCAN+U+rVV10 (U = 2.3 eV on Co), with Bader's analysis of the density", "program": "our DFT code", "known_error": "In our tests on over 100 crystals, our DFT code's and VASP's mean charges of an element differed by 0.01 e in the median, and by about 0.3 e at most, in perchlorates, where our DFT code's match a calculation with all the electrons."}, "notes": ["A Bader charge is not an oxidation state: in a salt it's usually smaller, and in an alloy it also counts how the atoms share the space.", "Our own script averages the atoms' charges, and gives any maximum of the density on a bond between two like atoms of a non-metal or metalloid to those atoms.", "Electrons between the atoms, as in an electride, count as an atom's unless the density has a maximum there.", "The remaining notes are on the crystal's structure and ground state.", "r²SCAN+U+rVV10 can choose the wrong magnetic order, or give one to a crystal that really has none."], "caution": "The crystal's structure or ground state is in some doubt; see the notes after the results.", "structure": {"cell": {"a": 7.139, "c": 27.838}, "sites": [["Cs", "3a", 0, 0, 0], ["Cs", "6c", 0, 0, 0.2079], ["Co", "6c", 0, 0, 0.4093], ["Cl", "6c", 0, 0, 0.3297], ["Cl", "18h", 0.1681, 0.8319, 0.5626]], "relaxed_in": "r²SCAN+U+rVV10 (U = 2.3 eV on Co)", "starting_structure": "a calculated one from the Alexandria database"}, "values": {"mean_charges_e": {"Cs": 0.88, "Co": 1.31, "Cl": -0.66}, "mean_basin_volumes_Å3": {"Cs": 37.6, "Co": 12.0, "Cl": 34.1}}, "ground_state": {"method": "r²SCAN+U+rVV10", "program": "our DFT code", "energy_above_hull_meV_per_atom": 46, "magnetic_order": "antiferromagnetic", "kind_of_order_is_decided_in_this_method": false}, "notes_on_the_results": {"notes": ["The remaining notes are on the crystal's structure and ground state.", "The magnetic order is undecided, since the lowest states are too close to rank with confidence.", "In its magnetic order, a distortion strains the crystal by up to 0.6% and shifts atoms by up to 0.02 Å, which is averaged out in the structure that is given.", "The crystal comes out as a metal with its U, which suits insulators: a U favours moments, and an order of charges or orbitals that would open a gap can be missed."]}, "run_times": {"this_property": ["Our DFT code, r²SCAN+U+rVV10 single point with Bader charges (26 atoms, 120 k-points, spin-polarised): 80 s on 16 vCPUs (AMD EPYC)."]}}